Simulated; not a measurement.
{"formula": "Cd4TeSe3", "space_group": "Pmm2", "property": "point defect", "of": {"defect": "interstitial Te"}, "method": {"name": "r²SCAN+rVV10 supercell at one k-point, searched from several starting structures in PBEsol, corrected for its size, and set against HSE06's band edges", "program": "VASP 6.6.1, with our DFT code for the band edges and the permittivity, and pydefect 0.10.1 for the correction", "known_error": "This sort of defect wasn't checked systematically, but donors' levels deeper than 0.1 eV were 0.4 eV from measured ones on average, and anion vacancies' 0.6 eV; formation energies were 0.5 eV off for Schottky and Frenkel pairs, nearly all in halides, and a like calculation of neutral oxygen vacancies was 0.8 eV off."}, "notes": ["Charges from +4 to −2 were calculated, in a supercell of 48 atoms whose images lie 10.7 Å apart. There, at one mean-value k-point, away from Γ, VASP relaxed 32 defect structures with PBEsol, and then, with r²SCAN+rVV10, the best at each charge that the defect held. A relaxation stops, often at its first step in the second functional, once it is predicted to gain under 4 meV more in the first or 8 meV in the second, and that gain is counted. One that runs out of steps may have up to 50 meV left. The size correction (after Kumagai and Oba) uses a static permittivity of 10.1 to 10.2 by axis.", "The remaining notes are on the crystal's structure and ground state.", "Without spin–orbit coupling, a narrow gap in r²SCAN+rVV10 of a compound of Sb, Te, Hg or Tl can be too wide as well as too narrow.", "With spin–orbit coupling a gap in r²SCAN+rVV10 is usually too narrow, so it needn't be nearer the real one than the gap without."], "caution": "Some of these results are doubtful; see the notes after them.", "structure": {"cell": {"a": 4.391, "b": 8.786, "c": 6.187}, "sites": [["Cd", "1a", 0, 0, 0], ["Cd", "1b", 0, 0.5, 0.038], ["Cd", "2h", 0.5, 0.2616, 0.5377], ["Te", "1c", 0.5, 0, 0.2792], ["Se", "1d", 0.5, 0.5, 0.278], ["Se", "2g", 0, 0.2585, 0.7789]], "relaxed_in": "r²SCAN+rVV10", "starting_structure": "a calculated one from the Materials Project"}, "values": {"host_band_gap_eV": 1.28, "stable_charges": [2, 0], "further_charges_may_be_stable": true, "transition_levels": [{"charges": "+2/0", "above_valence_band_eV": 0.5, "below_conduction_band_eV": 0.78}], "formation_energy_with_fermi_level_at_valence_band_top_eV": {"+3": 1.67, "+2": 1.09, "+1": 1.68, "0": 2.09}, "formation_energy_with_fermi_level_in_mid_gap_eV": 2.09, "growth_for_these_energies": {"favours_the_defect": "most", "chemical_potentials_from_elements_at_0_K_eV": {"Te": 0.0}, "in_equilibrium_with": ["the phases into which the crystal would decompose, in its place", "elemental Te"]}, "opposite_growth": {"chemical_potentials_from_elements_at_0_K_eV": {"Te": -1.03}, "in_equilibrium_with": ["the phases into which the crystal would decompose, in its place", "elemental Cd", "solid CdTe from the Materials Project"], "adds_to_formation_energy_eV": 1.03}, "capture_of_a_carrier": {"charge_before": 2, "captures": "electron", "zero_phonon_line_eV": 0.7, "relaxation_energy_eV": 0.72, "mean_phonon_energy_meV": 11, "huang_rhys_factor": 67.7, "classical_barrier_to_nonradiative_capture_eV": 0.0, "emission_peak_if_radiative_eV": null, "emission_width_at_300_K_eV": null}}, "ground_state": {"method": "r²SCAN+rVV10", "program": "our DFT code", "energy_above_hull_meV_per_atom": 8, "magnetic_order": "none"}, "notes_on_the_results": {"notes": ["Aligned by the mean electrostatic potential, HSE06's valence-band top lies 0.23 eV below r²SCAN+rVV10's, and its conduction-band bottom 0.23 eV above r²SCAN+rVV10's, whose gap is 0.82 eV with the supercell's settings. These values leave out spin–orbit coupling, which narrows the ground state's gap by 0.12 eV. Unless it is said below, a deep level stays put while those edges move, so its depth changes by that edge's shift.", "The level (+2/0) takes more than one electron at once, but there the charge +1 lies 0.09 eV higher, so near that a negative U isn't shown.", "At a charge of 0, it has 1 Se at 2.55 Å and 2 Cd at 2.74 to 2.82 Å, and one Se atom has moved 1.5 Å away from it. At a charge of +2, it has 2 Te at 2.78 Å and 1 Cd at 2.91 Å, and one Cd atom has moved 1.8 Å away from it.", "These energies put the crystal 8 meV per atom above its competing phases of other formulas, which is within the functional's error, so it is taken as level with them, which narrows the chemical potentials' range or fixes them.", "At a charge of +2 the defect can capture an electron from the conduction-band bottom, which frees 0.70 eV. The atoms then move, by 15.1 amu^½ Å in mass-weighted distance, and give 0.72 eV to phonons, which is more than that, so it gives off no light. Of that relaxation, 0.06 eV is the correction for the cell's size, mostly for the ions' polarisation beyond it. The motion and its forces are only those within the cell. By the forces that set off that motion, the phonons' mean energy is 11 meV, and so the Huang–Rhys factor is 68. The two states' parabolas cross 0.00 eV up, which is the classical barrier to capture without light. Any error in HSE06's gap passes into these energies. This capture is at the level (+2/+1), 0.59 eV above the valence-band top and 0.70 eV below the conduction-band bottom. That isn't among the levels above, since the state at a charge of +1 misses being stable by 0.09 eV where it comes nearest. In that state, with one unpaired electron and 92% of the atoms' spin on four Te, it has 1 Cd at 2.73 Å and 2 Te at 2.87 Å, and one Cd atom has moved 0.9 Å away from it. Stiff modes rule the phonons' mean energy, so the Huang–Rhys factor is a lower bound. In our tests in GaN, this method's emission peaks were 0.15 to 0.9 eV too low.", "With the Fermi level at the valence-band top, the formation energy is 2.69 eV at a charge of +4 and 6.98 eV at −2. By these runs those charges are never stable, and in a larger cell the defect may not keep them.", "The size correction reaches 2.0 eV, so the energy at a charge of +3 is less sure. Each charge's spin was chosen at a k-point that splits degenerate levels, and in PBEsol unless another came close there, so a higher one may be the true one. Only its likeliest places were calculated, so a lower one may have been missed. Only the nearest neighbours are listed, so longer bonds may be left out."]}, "run_times": {"this_property": ["Our DFT code, r²SCAN single point, 2 runs (8 atoms): 9 s (54 k-points) and 18 s (144 k-points) on 4 vCPUs (Intel Xeon 6975P-C).", "Our DFT code, r²SCAN single point with band energies, 3 runs (8 atoms): from 12 s (96 k-points, bands at 4 k-points) to 24 s (108 k-points, bands at 4 k-points) on 4 vCPUs, summing to 55 s.", "Our DFT code, HSE06 single point (8 atoms, 90 k-points): 1.7 min on 16 vCPUs (AMD EPYC).", "Our DFT code, r²SCAN DFPT Γ-point phonons, permittivity and Born charges with their ground state (8 atoms, 96 k-points, 350-point k-mesh for the density and further k-points of its own for the field's response): 2.7 min on 16 vCPUs (Intel Xeon).", "pydefect, finite-size charge corrections, 31 runs: 2 to 3 s each on 4 vCPUs, summing to 69 s.", "Its runs, timed or not, include those on the perfect crystal, and any on an element, but not those behind its hull of competing phases."]}}